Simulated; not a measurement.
{"formula": "Ba3CdTa2O9", "space_group": "P-3m1", "property": "point defect", "of": {"defect": "Ta on Cd's site"}, "method": {"name": "HSE06 supercell at one k-point, with the atoms held where r²SCAN left them after a search in PBEsol, and corrected for its size", "program": "VASP 6.6.1, with our DFT code for the band gap and the permittivities, and pydefect 0.10.1 for the correction"}, "notes": ["Charges from +3 to −3 were calculated, in a supercell of 90 atoms whose images lie 10.2 Å apart. There, at one mean-value k-point, away from Γ, VASP relaxed 24 defect structures with PBEsol, and then, with r²SCAN, the best at each charge that the defect held. A relaxation stops, often at its first step in the second functional, once it is predicted to gain under 4 meV more in the first or 8 meV in the second, and that gain is counted. One that runs out of steps may have up to 50 meV left. The size correction (after Kumagai and Oba) uses a static permittivity of 32 to 52 by axis.", "Each charge's spin was chosen at a k-point that splits degenerate levels, and in PBEsol unless another came close there, so a higher one may be the true one. Only the nearest neighbours are listed, so longer bonds may be left out.", "In such a compound of Ta, HSE06's gap may be too wide as well as too narrow, and the levels' depths err with it.", "The remaining notes are on the crystal's structure and ground state.", "In a wide-gap oxide of Ti, V, Nb, Ta, Mo or W, the gap in r²SCAN is typically 0 to 15% below the measured edge of absorption, by our tests.", "With spin–orbit coupling a gap in r²SCAN is usually too narrow, so it needn't be nearer the real one than the gap without."], "structure": {"cell": {"a": 5.885, "c": 7.273}, "sites": [["Ba", "1a", 0, 0, 0], ["Ba", "2d", "1/3", "2/3", 0.3369], ["Cd", "1b", 0, 0, 0.5], ["Ta", "2d", "1/3", "2/3", 0.832], ["O", "3e", 0.5, 0, 0], ["O", "6i", 0.1767, 0.8233, 0.6864]], "relaxed_in": "r²SCAN", "starting_structure": "a calculated one from the Materials Project"}, "values": {"host_band_gap_eV": 5.09, "stable_charges": [3, 2, 0], "further_charges_may_be_stable": true, "transition_levels": [{"charges": "+3/+2", "above_valence_band_eV": 4.58, "below_conduction_band_eV": 0.51}, {"charges": "+2/0", "above_valence_band_eV": 4.65, "below_conduction_band_eV": 0.44}]}, "ground_state": {"method": "r²SCAN", "program": "our DFT code", "energy_above_hull_meV_per_atom": 0, "magnetic_order": "none"}, "notes_on_the_results": {"notes": ["VASP then ran HSE06 on five of the defect's structures and on the perfect cell, with the atoms held. Those are the states that were stable in r²SCAN or might become so, with any other spin that lay lowest in PBEsol but that neither of the two could hold, and the hybrid hasn't tested any other charge. The valence-band top is the perfect cell's highest level, moved by r²SCAN's step from its k-point to the true top, and the gap of 5.1 eV is HSE06's by our DFT code. These values leave out spin–orbit coupling, which narrows the ground state's gap by 0.14 eV.", "As the Fermi level rises through the gap, the defect's charge goes from +3 to +2, then 0. (+3/+2) lies 4.58 eV above the valence-band top and 0.51 eV below the conduction-band bottom. (+2/0) lies 4.65 eV above the valence-band top and 0.44 eV below the conduction-band bottom. It takes more than one electron at once, but there the charge +1 lies 0.05 eV higher, so near that a negative U isn't shown. No negative state was found to be stable in the gap.", "Counting from the valence-band top, the study from r²SCAN's energies, in the same gap, has (+3/+2) at 4.39 eV; (+2/0) at 4.60 eV. That study's energy at a charge of +2 isn't plain r²SCAN's, whose self-interaction tends to spread a carrier. The trapped electron's energy is taken from its orbital, as calculated in the same structure without that carrier.", "At a charge of +3, it has 6 O at 2.01 to 2.03 Å, where Cd had 6 O at 2.25 Å. At a charge of +2, with one unpaired electron and 63% of the atoms' spin on one Ta, it has 6 O at 2.00 to 2.10 Å, where Cd had 6 O at 2.25 Å. At a charge of 0, with three unpaired electrons and 38% of the atoms' spin on one Ta, it has 6 O at 2.09 Å, where Cd had 6 O at 2.25 Å.", "With self-interaction taken out, the study in r²SCAN traps an electron 0.70 eV from the conduction-band bottom, at a charge of +2. Methods can differ by half an eV or more on such a carrier, even on one structure.", "Where Ta has a partly filled d or f shell, its levels are less sure, since its structures and spins come from semilocal functionals, and a hybrid too can misplace such a shell. At a charge of −3, r²SCAN's own state would be stable. It is left out, since this method can't put a further electron's energy on the same footing as the trapped first one's, so the defect may well turn negative."], "on_the_method": {"known_error": "This sort of defect wasn't checked systematically, but donors' levels deeper than 0.1 eV were 0.3 eV from measured ones on average, and anion vacancies' 0.5 eV."}}, "run_times": {"this_property": ["Our DFT code, r²SCAN single point (15 atoms, 4×4×4 k-mesh): 4 s on 4 vCPUs (AMD EPYC 9R45).", "Our DFT code, HSE06 single point with band energies (15 atoms, 36 k-points, bands at 3 k-points): 76 s on 16 vCPUs (Intel Xeon).", "Our DFT code, r²SCAN single point with band energies (15 atoms, 100 k-points, bands at 4 k-points): 16 s on 4 vCPUs (Intel Xeon).", "Our DFT code, r²SCAN DFPT Γ-point phonons, permittivity and Born charges with their ground state (15 atoms, 4×4×4 k-mesh, further k-points of its own for the field's response): 34 s on 16 vCPUs (AMD EPYC).", "pydefect, finite-size charge corrections, 35 runs: 1 to 5 s each on 4 vCPUs, summing to 74 s.", "Its runs, timed or not, include those on the perfect crystal, and the semilocal search for the defect's structures."]}}